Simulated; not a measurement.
{"formula": "Ba8IrAgAu2", "space_group": "P2/m", "property": "relaxed structure and formation energy", "method": {"name": "r²SCAN", "program": "our DFT code", "known_error": "On alloys and other crystals with few anions or none in our tests, it missed measured formation enthalpies by 0.05 eV per atom and volumes by 1.5% on average. Its competing phases and elements may have used any of our builds. Put on one zero, their energies agreed within 0.13 meV per atom in nine of ten, but about one magnetic run in fifty ended in another state."}, "notes": ["A learned potential took the relaxation's first steps, and DFT finished it. No distortion of lower symmetry was looked for, except any that an order of spins or orbitals brings, so the crystal may be unstable against one.", "The values with spin–orbit coupling rest on a further run, with no atom moved. All the others leave it out. In our tests on six compounds, our DFT code and VASP differed by 0.01 eV per atom on average in the coupling's effect on the formation energy.", "The hull is built from a list of measured and predicted phases of these elements, in the same method. Most of those were relaxed by a learned potential and then loosely by DFT, which in a few left the potential's cell as it was.", "In our tests the cohesive energies of 22 transition metals missed by 0.4 eV per atom on average, and a compound carries its elements' errors in proportion.", "The states at the Fermi level are averaged over about 0.1 eV.", "A label such as Ba1 counts that element's sites, in the structure's order.", "The formation energy is relative to bcc Ba, fcc Ir, fcc Ag and fcc Au.", "Our list of phases has no other structure of this formula, so none was compared."], "values": {"formation_energy_eV_per_atom": -0.398, "energy_above_hull_meV_per_atom": 8, "cohesive_energy_eV_per_atom": 3.16, "band_gap_eV": 0.0, "states_at_fermi_level_per_eV_per_atom": 0.61, "unenhanced_sommerfeld_coefficient_mJ_per_K2_per_mol_of_atoms": 1.44, "density_g_per_cm3": 5.21, "volume_Å3_per_atom": 47.64, "magnetic_order": "none", "formation_energy_with_spin_orbit_eV_per_atom": -0.383, "band_gap_with_spin_orbit_eV": 0.0, "states_at_fermi_level_with_spin_orbit_per_eV_per_atom": 0.61, "dimensions_of_bonding": 3, "is_polar": false, "nearest_neighbours_Å": {"Ba–Ir": 3.06, "Ba–Au": 3.25, "Ba–Ag": 3.33}, "neighbours": {"Ba1": "1 Ir at 3.09 Å and 2 Au at 3.34 Å", "Ba2": "2 Au at 3.25 Å and 1 Ag at 3.33 Å", "Ba3": "1 Ir at 3.06 Å, 1 Au at 3.33 Å and 1 Ag at 3.36 Å", "Ir": "6 Ba (4 at 3.06 and 2 at 3.09 Å) [octahedron]", "Ag": "6 Ba (2 at 3.33 and 4 at 3.36 Å) [octahedron, angles 78 to 102°]", "Au": "6 Ba (2 at 3.25, 2 at 3.33 and 2 at 3.34 Å) [octahedron, angles 82 to 94°]"}, "lowest_mixture_of_other_formulas": [{"formula": "Ba3Au2", "space_group": "R-3", "share_of_atoms": 0.417, "formation_energy_eV_per_atom": -0.657, "structure_is_from": "the Materials Project"}, {"formula": "Ba4Ir", "space_group": "Cmmm", "share_of_atoms": 0.417, "formation_energy_eV_per_atom": -0.211, "structure_is_from": "OQMD"}, {"formula": "BaAg", "space_group": "Pnma", "share_of_atoms": 0.167, "formation_energy_eV_per_atom": -0.267, "structure_is_from": "the Materials Project"}], "energy_above_that_mixture_meV_per_atom": 8}, "structure": {"cell": {"a": 7.662, "b": 9.625, "c": 7.752, "beta": 90.09}, "sites": [["Ba", "2m", 0.2723, 0, 0.7065], ["Ba", "2n", 0.2942, 0.5, 0.6835], ["Ba", "4o", 0.2052, 0.2293, 0.1847], ["Ir", "1a", 0, 0, 0], ["Ag", "1b", 0, 0.5, 0], ["Au", "2l", 0.5, 0.2443, 0.5]], "relaxed_in": "r²SCAN", "before_relaxation": {"source": "a calculated one from the Alexandria database", "space_group": "P2/m", "cell": {"a": 7.636, "b": 9.668, "c": 7.864, "beta": 90.02}, "sites": [["Ba", "2m", 0.2558, 0, 0.69], ["Ba", "2n", 0.2759, 0.5, 0.6682], ["Ba", "4o", 0.222, 0.2302, 0.1703], ["Ir", "1a", 0, 0, 0], ["Ag", "1b", 0, 0.5, 0], ["Au", "2l", 0.5, 0.2447, 0.5]]}}, "notes_on_the_results": {"notes": ["No lower state came from starting with parallel spins."]}, "run_times": {"relaxation_and_ground_state": ["The learned potential PET-MAD, first guess at the structure, which DFT may not use (12 atoms): 14 s on 4 vCPUs (AMD EPYC).", "Our DFT code, r²SCAN single point, 2 runs (12 atoms): 39 s (72 k-points, light settings) and 2.1 min (3×3×3 k-mesh, spin-polarised) on 4 vCPUs (Intel Xeon).", "Our DFT code, r²SCAN single point, 2 runs (12 atoms, 72 k-points, spin-polarised, light settings): 18 to 30 s each on 16 vCPUs (Intel Xeon).", "Our DFT code, r²SCAN relaxation, 3 runs (12 atoms): from 14 s (72 k-points, 2 steps) to 36 s (72 k-points, 6 steps) on 16 vCPUs (Intel Xeon), summing to 74 s.", "Our DFT code, r²SCAN single point with band energies (12 atoms, 90 k-points, bands at 138 k-points): 15 s on 16 vCPUs (AMD EPYC).", "Our DFT code, r²SCAN single point with density of states (12 atoms, 32 k-points, 256-point k-mesh for the density of states): 16 s on 16 vCPUs (Intel Xeon).", "Our DFT code, r²SCAN+SOC single point with density of states (12 atoms, 32 k-points, 256-point k-mesh for the density of states): 37 s on 16 vCPUs (AMD EPYC).", "Together these used 63 vCPU-minutes."]}}